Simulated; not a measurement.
{"formula": "Rb2HgF5", "space_group": "C2/c", "property": "refractive index and optical absorption", "method": {"name": "r²SCAN by independent particles, moved to HSE06's gap, without excitons, local fields, phonons or spin–orbit coupling", "program": "dft", "known_error": "We have no test on magnets, and in our tests on 54 other crystals with direct gaps over 1.2 eV, it missed the refractive index measured below the gap by 3% on average."}, "notes": ["The onsets share the error of HSE06's gap. We have no test on such magnets, and in our tests on 44 magnetic insulators of 3d metals HSE06 missed the measured gap by 0.7 eV on average.", "The remaining notes are on the crystal's structure and ground state.", "r²SCAN can choose the wrong magnetic order, or give one to a crystal that really has none."], "caution": "Some of these results are doubtful; see the notes after them.", "structure": {"cell": {"a": 12.609, "b": 6.118, "c": 9.027, "beta": 110.01}, "sites": [["Rb", "8f", 0.1635, 0.459, 0.3314], ["Hg", "4a", 0, 0, 0], ["F", "4e", 0, 0.1298, 0.25], ["F", "8f", 0.1234, 0.2438, 0.5902], ["F", "8f", 0.1321, 0.2193, 0.0354]], "relaxed_in": "r²SCAN", "starting_structure": "a guess, made by putting other elements into another crystal's structure, and relaxing or resizing it with learned potentials"}, "values": {"refractive_index_at_long_wavelengths": 1.6, "electronic_permittivity": 2.55, "refractive_index_at_589_nm": 1.68, "refractive_index_at_589_nm_by_polarisation": {"along c": 1.43, "nearly perpendicular to the bc plane": 1.74, "at 4° from b": 1.84}, "birefringence_at_long_wavelengths": 0.167, "birefringence_at_589_nm": 0.409, "abbe_number": null, "onset_of_direct_absorption_at_1_per_μm_eV": 1.56, "onset_above_band_gap_eV": 0.05, "onset_of_direct_absorption_at_10_per_μm_eV": 3.79, "direct_absorption_at_589_nm_per_μm": 0.36, "efficiency_of_an_ideal_solar_cell_0.5_μm_thick_by_direct_absorption_percent": 16.0}, "ground_state": {"method": "r²SCAN", "program": "dft", "energy_above_hull_meV_per_atom": 0, "magnetic_order": "antiferromagnetic"}, "notes_on_the_results": {"notes": ["Every transition is moved up by 1.15 eV, which makes the least direct gap 1.51 eV, as in HSE06. That is also its band gap.", "The transition across r²SCAN's least direct gap is forbidden or nearly so: its Kane energy 2|p|²/m is under 0.01 eV. No transition at that point up to 3.0 eV higher has a mean Kane energy of 1 eV.", "Some polarisation reaches 1 per μm at 1.53 eV, and at 2.19 eV all of them do, a spread of 0.66 eV. The first polarisation lies along c and the last at 47° from a, 63° apart. In between, the strongest absorption falls back to 0.88 per μm, at 2.10 eV.", "Up to 9 eV, the mean ε₂, smoothed by 0.1 eV, has 6 peaks, of which the lowest in energy and the most prominent are 0.34 at 2.2 eV, 1.9 at 3.9 eV, 7.4 at 4.7 eV and 0.73 at 7.0 eV.", "Light of 589 nm lies above the direct gap, so the index there is the real part of a complex one, which we haven't tested and which can change fast with the wavelength. The mean index rises by 0.0148 from 656 to 486 nm, for an Abbe number of 45.9, which doesn't count, since the crystal absorbs at or near those wavelengths.", "Sunlight (AM1.5G) offers 28.8 mA/cm² above the band gap of 1.51 eV, of which a film 500 nm thick on a mirror, with no reflection at its front, absorbs 14.6. With only the radiative loss of a perfect absorber with that gap, a film's efficiency would be 16.0%. That is as uncertain as the absorption near the edge.", "The shift exceeds the gap that it corrects, so the strength of the absorption near the edge is uncertain. Where that absorption is strong, the index is uncertain too, even at long wavelengths. In a magnet one shift for all transitions is crude, and those within an ion's own shell, which colour many such crystals, are missing. If p, d or f levels of Hg form a band edge, spin–orbit coupling mixes them, which can brighten a weak or forbidden transition, though not one that parity forbids, and can shrink the spread between polarisations.", "The remaining notes are on the crystal's structure and ground state.", "The ground state's band edges weren't searched for again with spin–orbit coupling, so its gap with that may be too wide.", "In r²SCAN, a gap as narrow as this crystal's is often half the real one, or less."]}, "run_times": {"this_property": ["HSE06 single point with band energies (32 atoms, 12 k-points, bands at 6 k-points, spin-polarised): 59 s on 32 vCPUs (AMD EPYC).", "r²SCAN single point with independent-particle optics (32 atoms, 72 k-points, 271 bands, k·p interpolation between the k-points, spin-polarised): 3.4 min on 16 vCPUs (AMD EPYC).", "r²SCAN single point with independent-particle optics (32 atoms, 72 k-points, 1 k-point for the optics, 39 empty bands, spin-polarised): 2.1 min on 16 vCPUs (Intel Xeon).", "Together these used 2.0 vCPU-hours."]}}